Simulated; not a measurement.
{"title": "Solution and diffusion of B in amorphous Ta₄N₅", "host": "amorphous Ta₄N₅", "guest": "B", "method": "Plane-wave PAW DFT in VASP 6.6.1, as means over periodic cells of 100 to 120 atoms that learned potentials quenched. The learned potential PET-MAD-S 1.6 mapped the guest's sites and hops. r²SCAN chose among them, and relaxed the lowest site and the highest saddle. PBEsol and RPBE are single points on those structures, scaled to their own volumes of the host, and may themselves prefer others. The searches, relaxations and vibrations used 400 eV, the k-point (¼, ¼, ¼), Gaussian smearing of 0.15 eV and, for most elements, cheaper PAW files. The final single points used 500 eV, a shifted 2×2×2 mesh and smearing of 0.1 eV, extrapolated to none, with the files B_GW, N_GW_new, Ta_pv. Atoms were moved without spin. r²SCAN's final run was repeated from starting moments for the glass alone, and for another structure if that or a rough test of its own gained over 0.01 eV. The lower counts, and the other methods have no spin. r²SCAN favours moments, so a few μB in a cell needn't mean that the real glass is magnetic. The potential's own forces on the glass alone were subtracted from it, and we added weak springs against the glass's rearrangements, which it puts too low. Sites and tops were ranked by DFT's single points, less the potential's estimate of their further relaxation, and it also chose the steps of DFT's relaxations. The highest saddle was converged on DFT's forces, has a negative curvature along its mode, and was relaxed to both sides. The energies of the other sites and tops are r²SCAN's single points at structures that the potential relaxed, and so are too high, and can lie over the converged saddle. The chain's neighbours and jumps are all the potential's, and its sample of places is spread evenly over the potential's ranking.", "lab_check": "This sort of case hasn't been checked against measurements. For H in metallic glasses, the same calculation mostly gave barriers that were too high, by 30 to 80%, and too low a D.", "known_errors": "Six cells with H, O or F were repeated in r²SCAN in four ways: on a 3×3×3 mesh, at 600 eV with more exact PAW files, relaxed on the final settings, and in a second program (our DFT code). The activation energy of diffusion moved by at most 0.08 eV or 6%, and the solution energy by at most 0.03 eV or 14% for H, and 0.11 eV or 3% for O and F. The search can err by more. A harder map, from another seed, changed neither energy in three cells with H. In six with O or F it left the solution energy alone, and changed the activation energy by −7 to +3%, or once by −13% through a fall of the glass's own. In three with Cl it moved the solution energy by −0.9 to +0.2 eV (up to 70%), and the activation energy by −8 to +39%. Relaxing four more sites in DFT gave a lower total energy in 2 of 12 cells with O or F, by 8 and 24% of the activation energy, perhaps through falls of the glass's own. No other guest had these tests. They came before a further search, with the guest in each host atom's place, which a cell names if it had it. Between the cells of one glass, the activation energy of diffusion has a standard deviation of about 15%. The solution energy's is 0.06 eV for H in alloys and 0.2 eV in nitrides and carbides (of a typical 0.4 eV), 0.2 to 0.3 eV for N, O and F (about 10%), 0.3 to 0.4 eV for B, C and Cl (35 to 50%), and 0.2, 0.45 and 0.7 eV for He, S and Ar (about 20%). Br's is 0.7 eV, as large as its typical value. A smaller difference between two hosts may be chance.", "the_host": {"cells": "3 periodic cells with no surface, chosen from four or five for a low energy and no strong Bragg peak, though so small a cell can be partly ordered or demixed. Learned potentials quenched them from the melt (NEP89, under 1 GPa, at about 600 K/ps), with springs to keep hot anions from pairing. The learned PET-MAD-S 1.6 annealed each briefly and kept whichever of 330 or more local disturbances, swaps of unlike atoms among them, lowered it, and r²SCAN relaxed it to about zero stress, in our DFT code, which also gave its density and modulus. Such a glass can still settle further, and a deposited film can be more porous, less pure or crystalline.", "atoms_in_a_cell": {"N": 65, "Ta": 52}, "density_g_cm3": 12.26, "rough_bulk_modulus_GPa": 240.0}, "definitions": "The guest is one added, neutral atom in a cell of fixed size. No atom is taken out, so a slow reaction with the film could end lower. Its solution energy is that of the lowest site found, over the glass and one atom's share of α-rhombohedral B, in the same method. The activation energy of permeation is that of the highest saddle on the lowest chain of hops found that repeats without end, in whichever direction is easiest, from the same zero, and can be negative. That of diffusion is the difference of the two. Both are for a dilute guest that has found the lowest site, with no pores, surfaces or other guests, and none of the three includes vibrations. A chain restores the glass once in each period, so any easier way that leaves it changed, as by trading places with its atoms, is missed. Sites at which the potential shows that the glass has had a fall of its own aren't used. Where DFT still finds that the glass's moves at the site or the saddle lower it without the guest, that energy counts from the lower glass. The guest's own damage can hide such a fall, and none is taken out of the total energies of the chain and the other places. Vibrations are the guest's own, harmonic, with the host held, and at the saddle the two highest count. All three can be real there, since the unstable mode also moves the host. A zero-point term is to be added to its energy. D can be off by several orders of magnitude, and by most when cold. It's the chain's mean squared jump times the quantum harmonic rate from the lowest site over the highest saddle, with no tunnelling, no other sites filled and no other saddles. Its mean over the cells is geometric. A partial volume comes from the rise in pressure and the host's rough bulk modulus, and so does the estimated change at a relaxed volume, which isn't included in any value. Neighbours are at most 15% farther than the nearest atom, or 28% once each distance is divided by the sum of the two covalent radii. atoms_near gives the x, y and z from the guest, in Å, of the atoms within 3.4 Å. Charges are Bader's.", "means_over_the_cells": {"solution_energy_eV": {"r²SCAN": -0.5, "PBEsol": -0.8, "RPBE": -0.43}, "activation_energy_of_permeation_eV": {"r²SCAN": 2.52, "PBEsol": 2.07, "RPBE": 2.34}, "activation_energy_of_diffusion_eV": {"r²SCAN": 3.03, "PBEsol": 2.87, "RPBE": 2.78}, "zero-point_terms_eV": {"r²SCAN": {"activation_energy_of_diffusion": -0.05}}, "log10_of_D_in_m²_per_s": {"25 °C": {"r²SCAN": -57.3, "PBEsol": -54.6, "RPBE": -53.1, "spread": 4.2}, "100 °C": {"r²SCAN": -47.1, "PBEsol": -45.0, "RPBE": -43.7, "spread": 3.4}, "400 °C": {"r²SCAN": -29.0, "PBEsol": -27.8, "RPBE": -27.1, "spread": 1.9}}}, "methods_agree_on_the_sign_of": {"solution_energy": true, "activation_energy_of_permeation": true}, "methods'_spread_as_a_%_of_the_activation_energy_of_diffusion": 8, "by_cell": {"cell 1": {"search": "On the potential, 220 starts, 100 shakes of the lower sites and 729 rough paths gave sites at 159 places over 1 Å apart, and 48 saddles. No saddles were found to join 21 of the paths that were refined, which count by their highest points. In its further search for the lowest site, 1610 starts had the guest in a host atom's place, and that atom in a hole beside it.", "solution_energy_eV": {"r²SCAN": -0.43, "PBEsol": -0.85, "RPBE": -0.31}, "activation_energy_of_permeation_eV": {"r²SCAN": 2.07, "PBEsol": 1.66, "RPBE": 2.09}, "activation_energy_of_diffusion_eV": {"r²SCAN": 2.5, "PBEsol": 2.51, "RPBE": 2.4}, "r²SCAN": {"lowest_site": {"neighbours_Å": "N 1.45, N 1.49, N 1.50, Ta 2.61, Ta 2.71, Ta 2.97, Ta 2.99", "charge_e": 2.15, "cell's_moment_μB": {"with_the_guest": 0.0, "glass_alone": 0.0}, "wavenumbers_per_cm": "440, 865, 976", "partial_volume_Å³": 1.3, "estimated_change_at_a_relaxed_volume_eV": -0.01, "host's_largest_move_Å": "Ta 1.72", "without_the_guest": "the glass relaxes to another state, at +0.96 eV on the searches' settings", "atoms_near": "N -1.07 -0.52 -0.82; N 0.41 -0.64 1.28; N 0.66 1.34 -0.15; Ta 0.89 1.35 2.05; Ta 2.30 0.74 -1.21; N -1.36 1.76 -1.82; Ta -0.91 -0.08 -2.82; Ta -0.06 -2.78 1.08; N -2.01 -1.82 1.32; Ta 2.61 -1.03 1.21; Ta -1.19 -0.56 2.77; N 1.73 -2.58 0.05; Ta -0.60 3.04 -0.37; Ta -2.45 -2.03 -0.74"}, "highest_saddle": {"neighbours_Å": "N 1.44, N 1.55, Ta 2.41, Ta 2.47, Ta 2.71", "charge_e": 1.34, "cell's_moment_μB": {"with_the_guest": 0.0, "glass_alone": 0.0}, "wavenumbers_per_cm": "113i, 556, 873", "partial_volume_Å³": -0.3, "estimated_change_at_a_relaxed_volume_eV": 0.0, "host's_largest_move_Å": "N 0.33", "without_the_guest": "the glass relaxes back", "atoms_near": "N -1.22 -0.61 0.48; N 1.13 0.44 0.96; N -1.04 1.82 -0.33; Ta -0.68 0.27 2.30; Ta 2.39 -0.37 -0.54; Ta 0.75 2.60 0.08; N 1.96 1.59 -1.42; N -0.88 -1.66 -2.22; Ta -2.92 1.13 0.04; Ta -2.25 -2.10 -0.68; N 1.72 -1.56 -2.13; N 0.26 -1.51 2.80; N -0.02 2.30 2.23; Ta 2.20 -0.82 2.35; N -0.43 1.25 -3.07"}, "total_energies_over_the_lowest_site's_on_the_searches'_settings_eV": {"an_even_sample_of_the_places": [["3 N, 4 Ta", 1.29], ["1 N, 5 Ta", 1.75], ["2 N, 3 Ta", 1.75], ["1 N, 5 Ta", 2.19], ["3 N, 4 Ta", 2.58], ["3 N, 6 Ta", 2.37], ["2 N, 5 Ta", 2.83], ["2 N, 4 Ta", 3.36], ["1 N, 4 Ta", 3.9], ["2 N, 4 Ta", 3.93]], "one_period_of_the_chain": [{"from": "3 N, 4 Ta", "site_eV": 1.74, "jump_Å": 2.5, "through": "2 N, 3 Ta", "converged_saddle_eV": 2.47}, {"from": "3 N, 3 Ta", "site_eV": 1.77, "jump_Å": 1.1, "through": "2 N, 3 Ta", "top_eV": 2.11}, {"from": "2 N, 5 Ta", "site_eV": 1.61, "jump_Å": 0.5, "through": "2 N, 5 Ta", "top_eV": 1.81}, {"from": "2 N, 5 Ta", "site_eV": 1.83, "jump_Å": 1.0, "through": "1 N, 4 Ta", "top_eV": 2.61}, {"from": "1 N, 4 Ta", "site_eV": 2.4, "jump_Å": 0.2, "through": "1 N, 4 Ta", "top_eV": 2.41}, {"from": "1 N, 4 Ta", "site_eV": 2.47, "jump_Å": 1.3, "through": "1 N, 4 Ta", "top_eV": 2.53}, {"from": "3 N, 4 Ta", "site_eV": 0.51, "jump_Å": 2.2, "through": "2 N, 3 Ta", "rough_path's_top_eV": 1.87}, {"from": "2 N, 4 Ta", "site_eV": 1.35, "jump_Å": 1.4, "through": "1 N, 6 Ta", "top_eV": 2.08}, {"from": "2 N, 4 Ta", "site_eV": 1.56, "jump_Å": 2.0, "through": "2 N, 2 Ta", "rough_path's_top_eV": 2.01}, {"from": "2 N, 4 Ta", "site_eV": 1.35, "jump_Å": 0.6, "through": "2 N, 3 Ta", "top_eV": 1.5}, {"from": "2 N", "site_eV": 1.37, "jump_Å": 0.6, "through": "2 N, 1 Ta", "top_eV": 1.42}, {"from": "3 N, 4 Ta", "site_eV": 0.44, "jump_Å": 0.6, "through": "3 N, 3 Ta", "top_eV": 1.15}, {"from": "4 N, 3 Ta", "site_eV": 0.94, "jump_Å": 1.5, "through": "3 N, 3 Ta", "top_eV": 2.39}, {"from": "3 N, 3 Ta", "site_eV": 2.08, "jump_Å": 1.2, "through": "2 N, 3 Ta", "top_eV": 2.64}, {"from": "2 N, 4 Ta", "site_eV": 2.02, "jump_Å": 1.2, "through": "2 N, 3 Ta", "top_eV": 2.5}, {"from": "3 N, 3 Ta", "site_eV": 2.37, "jump_Å": 1.9, "through": "2 N, 4 Ta", "rough_path's_top_eV": 2.49}]}}}, "cell 2": {"search": "On the potential, 220 starts, 100 shakes of the lower sites and 769 rough paths gave sites at 158 places over 1 Å apart, and 89 saddles. No saddles were found to join 18 of the paths that were refined, which count by their highest points. In its further search for the lowest site, 1584 starts had the guest in a host atom's place, and that atom in a hole beside it.", "solution_energy_eV": {"r²SCAN": -0.5, "PBEsol": -0.85, "RPBE": -0.42}, "activation_energy_of_permeation_eV": {"r²SCAN": 2.87, "PBEsol": 2.29, "RPBE": 2.58}, "activation_energy_of_diffusion_eV": {"r²SCAN": 3.38, "PBEsol": 3.14, "RPBE": 3.01}, "r²SCAN": {"lowest_site": {"neighbours_Å": "N 1.44, N 1.44, N 1.47, Ta 2.55, Ta 2.56, Ta 2.77, Ta 2.85, Ta 3.01", "charge_e": 2.2, "cell's_moment_μB": {"with_the_guest": 0.0, "glass_alone": 0.0}, "wavenumbers_per_cm": "578, 965, 990", "partial_volume_Å³": 1.1, "estimated_change_at_a_relaxed_volume_eV": -0.01, "host's_largest_move_Å": "Ta 1.99", "without_the_guest": "the glass relaxes to another state, at +0.25 eV on the searches' settings", "atoms_near": "N -1.33 -0.50 0.24; N 0.14 1.09 -0.93; N 1.04 -0.40 0.96; Ta -2.03 1.54 0.05; Ta 1.36 2.11 0.52; Ta -0.22 -1.77 2.13; Ta -1.99 -1.15 -1.68; N 1.76 -1.51 -1.76; Ta 2.24 -2.00 0.18; N -0.64 2.69 1.21; N 2.99 1.36 -0.54; Ta 1.31 -0.02 -3.10"}, "highest_saddle": {"neighbours_Å": "N 1.44, N 1.46, Ta 2.36, Ta 2.39, Ta 2.41, Ta 2.62, Ta 2.77", "charge_e": 1.54, "cell's_moment_μB": {"with_the_guest": 0.0, "glass_alone": 0.0}, "wavenumbers_per_cm": "138i, 678, 1003", "partial_volume_Å³": 4.9, "estimated_change_at_a_relaxed_volume_eV": -0.04, "host's_largest_move_Å": "N 0.34", "without_the_guest": "the glass relaxes back", "atoms_near": "N 1.26 -0.45 -0.51; N -0.36 1.23 0.70; N -1.38 0.24 -1.61; N -0.58 -2.08 0.64; Ta 1.69 0.75 1.46; Ta -0.18 -1.70 -1.67; Ta -2.26 -0.83 -0.13; Ta -0.98 2.21 -1.01; Ta 1.48 -2.21 0.79; N 0.70 1.99 -2.27; N -2.68 -0.20 1.79; Ta -1.43 1.27 2.62; N 0.36 0.34 3.22"}, "total_energies_over_the_lowest_site's_on_the_searches'_settings_eV": {"an_even_sample_of_the_places": [["2 N, 5 Ta", 1.32], ["2 N, 4 Ta", 2.05], ["1 N, 5 Ta", 2.28], ["3 N, 4 Ta", 2.53], ["1 N, 5 Ta", 2.65], ["1 N, 4 Ta", 2.56], ["2 N, 4 Ta", 3.13], ["2 N, 4 Ta", 3.08], ["2 N, 5 Ta", 3.39], ["3 N, 4 Ta", 4.07]], "one_period_of_the_chain": [{"from": "3 N, 4 Ta", "site_eV": 2.68, "jump_Å": 1.9, "through": "2 N, 5 Ta", "converged_saddle_eV": 3.29}, {"from": "1 N, 4 Ta", "site_eV": 2.5, "jump_Å": 0.6, "through": "1 N, 4 Ta", "top_eV": 2.57}, {"from": "2 N, 4 Ta", "site_eV": 2.56, "jump_Å": 2.2, "through": "1 N, 2 Ta", "rough_path's_top_eV": 2.87}, {"from": "1 N, 3 Ta", "site_eV": 1.0, "jump_Å": 1.3, "saddle": "none on the potential"}, {"from": "1 N, 2 Ta", "site_eV": 2.31, "jump_Å": 1.2, "through": "2 N, 3 Ta", "top_eV": 2.79}, {"from": "2 N, 4 Ta", "site_eV": 2.97, "jump_Å": 0.3, "through": "2 N, 4 Ta", "top_eV": 2.98}, {"from": "2 N, 4 Ta", "site_eV": 2.95, "jump_Å": 0.9, "through": "1 N, 4 Ta", "top_eV": 3.26}, {"from": "1 N, 4 Ta", "site_eV": 2.63, "jump_Å": 0.8, "through": "1 N, 4 Ta", "top_eV": 2.7}, {"from": "2 N, 4 Ta", "site_eV": 2.58, "jump_Å": 0.7, "through": "1 N, 5 Ta", "top_eV": 2.73}, {"from": "1 N, 6 Ta", "site_eV": 2.33, "jump_Å": 2.0, "through": "1 N, 4 Ta", "rough_path's_top_eV": 2.84}, {"from": "2 N, 4 Ta", "site_eV": 2.28, "jump_Å": 1.4, "through": "1 N, 4 Ta", "converged_saddle_eV": 2.96}, {"from": "1 N, 4 Ta", "site_eV": 3.88, "jump_Å": 1.0, "through": "1 N, 3 Ta", "converged_saddle_eV": 2.33}, {"from": "2 N, 4 Ta", "site_eV": 2.05, "jump_Å": 1.5, "through": "1 N, 5 Ta", "top_eV": 2.5}, {"from": "2 N, 6 Ta", "site_eV": 1.79, "jump_Å": 1.1, "through": "1 N, 6 Ta", "top_eV": 2.05}, {"from": "2 N, 4 Ta", "site_eV": 1.58, "jump_Å": 1.3, "through": "2 N, 5 Ta", "rough_path's_top_eV": 2.5}, {"from": "2 N, 4 Ta", "site_eV": 2.32, "jump_Å": 0.2, "through": "2 N, 4 Ta", "top_eV": 3.05}, {"from": "2 N, 4 Ta", "site_eV": 2.82, "jump_Å": 1.5, "through": "1 N, 3 Ta", "top_eV": 3.62}, {"from": "2 N, 3 Ta", "site_eV": 2.81, "jump_Å": 1.1, "through": "1 N, 4 Ta", "top_eV": 3.52}, {"from": "2 N, 5 Ta", "site_eV": 2.31, "jump_Å": 0.1, "through": "2 N, 5 Ta", "top_eV": 2.29}, {"from": "2 N, 5 Ta", "site_eV": 2.29, "jump_Å": 1.3, "through": "1 N, 6 Ta", "top_eV": 3.03}, {"from": "1 N, 5 Ta", "site_eV": 2.13, "jump_Å": 2.4, "through": "1 N, 3 Ta", "top_eV": 2.89}, {"from": "1 N, 5 Ta", "site_eV": 2.14, "jump_Å": 1.5, "through": "2 N, 6 Ta", "top_eV": 2.45}, {"from": "1 N, 6 Ta", "site_eV": 1.16, "jump_Å": 2.1, "through": "2 N, 4 Ta", "top_eV": 2.64}, {"from": "2 N, 5 Ta", "site_eV": 1.32, "jump_Å": 0.8, "through": "2 N, 4 Ta", "top_eV": 1.89}, {"from": "3 N, 4 Ta", "site_eV": 1.72, "jump_Å": 1.2, "through": "3 N, 4 Ta", "top_eV": 2.79}]}}}, "cell 3": {"search": "On the potential, 220 starts, 100 shakes of the lower sites and 803 rough paths gave sites at 159 places over 1 Å apart, and 98 saddles. No saddles were found to join 33 of the paths that were refined, which count by their highest points. In its further search for the lowest site, 1578 starts had the guest in a host atom's place, and that atom in a hole beside it.", "solution_energy_eV": {"r²SCAN": -0.58, "PBEsol": -0.71, "RPBE": -0.57}, "activation_energy_of_permeation_eV": {"r²SCAN": 2.63, "PBEsol": 2.25, "RPBE": 2.36}, "activation_energy_of_diffusion_eV": {"r²SCAN": 3.2, "PBEsol": 2.96, "RPBE": 2.93}, "r²SCAN": {"lowest_site": {"neighbours_Å": "N 1.46, Ta 2.15, Ta 2.22, Ta 2.29, Ta 2.30", "charge_e": -0.24, "cell's_moment_μB": {"with_the_guest": 0.0, "glass_alone": 0.0}, "wavenumbers_per_cm": "495, 653, 968", "partial_volume_Å³": 5.5, "estimated_change_at_a_relaxed_volume_eV": -0.04, "host's_largest_move_Å": "Ta 0.34", "without_the_guest": "the glass relaxes back", "atoms_near": "N 1.28 -0.50 -0.49; Ta -1.91 -0.26 0.95; Ta 0.10 0.19 -2.21; Ta -0.05 -2.29 -0.11; Ta -0.62 2.21 -0.06; N 1.45 1.78 1.46; Ta 2.56 -0.15 1.15; N -0.66 -0.21 2.86; N -1.09 1.91 -2.08; N -2.02 -2.28 0.46; N 0.32 -2.06 -2.30; N -2.03 1.80 1.53; N 0.82 -2.71 1.68"}, "highest_saddle": {"neighbours_Å": "N 1.43, Ta 2.16, Ta 2.28, Ta 2.52, Ta 2.64", "charge_e": 0.6, "cell's_moment_μB": {"with_the_guest": 0.0, "glass_alone": 0.0}, "wavenumbers_per_cm": "259, 431, 992", "partial_volume_Å³": 7.5, "estimated_change_at_a_relaxed_volume_eV": -0.06, "host's_largest_move_Å": "N 0.52", "without_the_guest": "the glass relaxes back", "atoms_near": "N -0.08 -0.27 -1.40; N -1.02 -0.99 1.19; Ta 1.10 0.59 1.76; Ta -0.60 -2.16 -0.43; Ta -1.96 0.93 1.29; N 1.15 2.24 0.34; Ta 1.75 1.36 -1.43; N -1.67 2.31 -0.33; N -0.60 1.78 2.46; N 1.19 -2.86 -1.15; N 2.88 -0.60 1.52; N -2.98 -0.31 -1.50; Ta -1.49 -0.55 -2.96; Ta 2.14 -2.52 0.75"}, "total_energies_over_the_lowest_site's_on_the_searches'_settings_eV": {"an_even_sample_of_the_places": [["1 N, 5 Ta", 1.55], ["2 N, 5 Ta", 3.05], ["3 N, 4 Ta", 2.75], ["2 N, 3 Ta", 2.88], ["1 N, 3 Ta", 2.63], ["2 N, 3 Ta", 3.15], ["1 N, 5 Ta", 3.11], ["1 N, 5 Ta", 3.48], ["1 N, 4 Ta", 4.11], ["2 N, 3 Ta", 4.38]], "one_period_of_the_chain": [{"from": "1 N, 3 Ta", "site_eV": 2.87, "jump_Å": 0.8, "through": "1 N, 4 Ta", "converged_saddle_eV": 3.16}, {"from": "2 N, 3 Ta", "site_eV": 3.44, "jump_Å": 0.1, "through": "2 N, 3 Ta", "top_eV": 3.43}, {"from": "2 N, 3 Ta", "site_eV": 3.38, "jump_Å": 1.6, "through": "1 N, 4 Ta", "converged_saddle_eV": 3.11}, {"from": "1 N, 6 Ta", "site_eV": 1.5, "jump_Å": 0.6, "through": "1 N, 5 Ta", "top_eV": 1.66}, {"from": "1 N, 5 Ta", "site_eV": 1.38, "jump_Å": 0.8, "through": "1 N, 6 Ta", "top_eV": 1.74}, {"from": "1 N, 5 Ta", "site_eV": 1.66, "jump_Å": 0.5, "through": "1 N, 4 Ta", "top_eV": 1.88}, {"from": "1 N, 4 Ta", "site_eV": 1.06, "jump_Å": 2.6, "through": "2 N, 4 Ta", "rough_path's_top_eV": 2.57}, {"from": "2 N, 4 Ta", "site_eV": 1.86, "jump_Å": 2.0, "through": "1 N, 4 Ta", "rough_path's_top_eV": 2.6}, {"from": "2 N, 4 Ta", "site_eV": 2.46, "jump_Å": 0.3, "through": "2 N, 5 Ta", "top_eV": 2.3}, {"from": "3 N, 5 Ta", "site_eV": 1.57, "jump_Å": 0.6, "through": "2 N, 5 Ta", "top_eV": 1.6}, {"from": "2 N, 5 Ta", "site_eV": 1.12, "jump_Å": 0.5, "through": "2 N, 4 Ta", "top_eV": 1.61}, {"from": "2 N, 4 Ta", "site_eV": 1.69, "jump_Å": 0.2, "through": "2 N, 4 Ta", "top_eV": 1.92}, {"from": "2 N, 4 Ta", "site_eV": 1.77, "jump_Å": 0.1, "through": "2 N, 4 Ta", "top_eV": 2.53}, {"from": "2 N, 4 Ta", "site_eV": 2.02, "jump_Å": 0.2, "through": "2 N, 4 Ta", "top_eV": 2.45}, {"from": "2 N, 3 Ta", "site_eV": 1.27, "jump_Å": 1.2, "through": "2 N, 3 Ta", "top_eV": 2.0}, {"from": "3 N, 2 Ta", "site_eV": 1.4, "jump_Å": 0.1, "through": "3 N, 2 Ta", "top_eV": 1.22}, {"from": "3 N, 2 Ta", "site_eV": 0.91, "jump_Å": 1.7, "through": "2 N, 4 Ta", "rough_path's_top_eV": 2.43}, {"from": "2 N, 4 Ta", "site_eV": 2.35, "jump_Å": 1.6, "through": "2 N, 5 Ta", "rough_path's_top_eV": 2.52}, {"from": "3 N, 2 Ta", "site_eV": 2.2, "jump_Å": 2.0, "through": "2 N, 4 Ta", "rough_path's_top_eV": 2.33}, {"from": "3 N, 4 Ta", "site_eV": 2.19, "jump_Å": 1.1, "through": "2 N, 5 Ta", "top_eV": 2.32}, {"from": "3 N, 4 Ta", "site_eV": 0.9, "jump_Å": 1.3, "through": "2 N, 3 Ta", "top_eV": 2.64}, {"from": "2 N, 2 Ta", "site_eV": 1.58, "jump_Å": 0.1, "through": "2 N, 2 Ta", "top_eV": 1.7}, {"from": "2 N, 3 Ta", "site_eV": 1.83, "jump_Å": 3.0, "through": "1 N, 3 Ta", "rough_path's_top_eV": 3.12}, {"from": "3 N, 3 Ta", "site_eV": 0.97, "jump_Å": 1.0, "through": "2 N, 2 Ta", "top_eV": 1.67}, {"from": "2 N, 2 Ta", "site_eV": 1.46, "jump_Å": 2.0, "through": "1 N, 3 Ta", "top_eV": 2.69}, {"from": "2 N, 3 Ta", "site_eV": 2.26, "jump_Å": 1.9, "through": "1 N, 3 Ta", "top_eV": 2.6}, {"from": "1 N, 3 Ta", "site_eV": 2.08, "jump_Å": 1.0, "through": "1 N, 3 Ta", "top_eV": 2.26}, {"from": "2 N, 3 Ta", "site_eV": 1.87, "jump_Å": 1.7, "through": "1 N, 3 Ta", "top_eV": 2.36}, {"from": "1 N, 5 Ta", "site_eV": 1.62, "jump_Å": 2.2, "through": "1 N, 5 Ta", "rough_path's_top_eV": 3.0}, {"from": "3 N, 5 Ta", "site_eV": 2.11, "jump_Å": 1.0, "through": "2 N, 5 Ta", "top_eV": 2.41}, {"from": "2 N, 3 Ta", "site_eV": 2.6, "jump_Å": 0.9, "through": "2 N, 3 Ta", "top_eV": 2.98}, {"from": "2 N, 4 Ta", "site_eV": 2.88, "jump_Å": 0.5, "through": "1 N, 5 Ta", "top_eV": 3.0}, {"from": "1 N, 6 Ta", "site_eV": 1.93, "jump_Å": 1.2, "through": "1 N, 3 Ta", "top_eV": 2.81}]}}}}, "doubts": ["Some of these results are doubtful; see the notes after them."], "notes_on_the_results": {"doubts": ["In cell 1, at the lowest site one of the host's Ta atoms has moved 1.7 Å, to another place. The search can miss lower sites of that sort, and the way to this one wasn't calculated.", "In cell 2, at the lowest site one of the host's Ta atoms has moved 2.0 Å, to another place. The search can miss lower sites of that sort, and the way to this one wasn't calculated.", "In cell 2, a site of the chain moved over 1 Å from all its sites when DFT relaxed it, so the chain may not join there as it does on the potential."]}, "run_times": ["r²SCAN relaxation of the glass alone, in VASP, 3 runs (117 atoms): 453 to 681 s each on 16 vCPUs (AMD EPYC, Intel Xeon).", "a map of the guest's sites and hops on the learned potential PET-MAD-S 1.6, 3 runs (118 atoms): 6,462 to 11,494 s each on 32 vCPUs (AMD EPYC, Intel Xeon).", "r²SCAN single points, relaxations and vibrations at the guest's sites, in VASP, 5 runs (118 atoms): 540 to 2,347 s each on 32 vCPUs (AMD EPYC, Intel Xeon).", "final r²SCAN single point without spin, in VASP, 10 runs (117 to 118 atoms): 823 to 1,561 s each on 32 vCPUs (AMD EPYC, Intel Xeon).", "final r²SCAN single point with spin, in VASP, 3 runs (117 atoms): 1,944 to 2,200 s each on 32 vCPUs (AMD EPYC, Intel Xeon).", "r²SCAN single points with and without spin, in VASP, 7 runs (118 atoms): 491 to 918 s each on 16 vCPUs (AMD EPYC, Intel Xeon).", "final PBEsol single point without spin, in VASP, 10 runs (117 to 118 atoms): 345 to 954 s each on 32 vCPUs (AMD EPYC, Intel Xeon).", "final RPBE single point without spin, in VASP, 10 runs (117 to 118 atoms): 392 to 573 s each on 32 vCPUs (AMD EPYC, Intel Xeon).", "r²SCAN relaxation of the glass with its guest taken out, in VASP, 15 runs (117 atoms): 535 to 1,540 s each on 16 vCPUs (AMD EPYC, Intel Xeon).", "r²SCAN single points, saddles and vibrations along the guest's chains of hops, in VASP, 3 runs (118 atoms): 13,864 to 29,615 s each on 32 vCPUs (AMD EPYC).", "the guest in the host's atoms' places, on the learned potential PET-MAD-S 1.6, 3 runs (118 atoms): 2,576 to 2,851 s each on 32 vCPUs (AMD EPYC).", "r²SCAN single points of the guest's gas or crystal, in VASP (12 atoms): 258 s on 16 vCPUs (AMD EPYC).", "PBEsol single points of the guest's gas or crystal, in VASP (12 atoms): 180 s on 16 vCPUs (AMD EPYC).", "RPBE single points of the guest's gas or crystal, in VASP (12 atoms): 163 s on 16 vCPUs (AMD EPYC)."]}